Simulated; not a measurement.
{"formula": "Bi2Ga2Al2O9", "space_group": "Pbam", "property": "elastic stiffness", "method": {"name": "r²SCAN, from the stresses under strains of about 1% with the atoms relaxed, at 0 K", "program": "dft", "known_error": "In our tests of r²SCAN on semiconductors and insulators without moments, the bulk modulus was typically 6% from the measured one (167 crystals), and the shear modulus 4%, mostly too high (57)."}, "notes": ["The constants are the independent ones, in Voigt's notation, with x along a and y in the plane of a and b.", "The first three moduli are a polycrystal's, as Hill's means of Reuss's and Voigt's bounds, and they give the sound speeds and the Debye temperature. The hydrostatic bulk modulus is a single crystal's, in the limit of zero pressure. The minimum conductivity is Cahill's estimate of what vibrations alone would carry in the same solid fully disordered, at high temperature, and isn't the crystal's.", "An elastically stable crystal can still have unstable vibrations.", "The values leave out spin–orbit coupling.", "The remaining notes are on the crystal's structure and ground state.", "With spin–orbit coupling a gap in r²SCAN is usually too narrow, so it needn't be nearer the real one than the gap without."], "values": {"bulk_modulus_GPa": 110, "shear_modulus_GPa": 66.3, "young_modulus_GPa": 166, "poisson_ratio": 0.25, "elastically_stable": true, "elastic_constants_GPa": {"C11": 161, "C12": 77.3, "C13": 61.4, "C22": 181, "C23": 69.6, "C33": 238, "C44": 75.0, "C55": 54.8, "C66": 87.1}, "density_g_per_cm3": 6.64, "hydrostatic_bulk_modulus_GPa": 109, "bulk_modulus_bounds_GPa": [109, 111], "shear_modulus_bounds_GPa": [64.4, 68.2], "universal_anisotropy_index": 0.31, "bulk_over_shear_modulus": 1.66, "young_moduli_along_x_y_z_GPa": [123, 137, 203], "linear_compressibilities_along_x_y_z_per_TPa": [3.9, 2.95, 2.34], "longitudinal_sound_speed_km_per_s": 5.46, "transverse_sound_speed_km_per_s": 3.16, "mean_sound_speed_km_per_s": 3.51, "debye_temperature_K": 449, "minimum_lattice_thermal_conductivity_W_per_m_K": 1.2}, "structure": {"cell": {"a": 7.843, "b": 8.255, "c": 5.833}, "sites": [["Bi", "4g", 0.1766, 0.3276, 0], ["Ga", "4e", 0, 0, 0.2614], ["Al", "4h", 0.1455, 0.6591, 0.5], ["O", "2d", 0, 0.5, 0.5], ["O", "4g", 0.1489, 0.0646, 0], ["O", "4h", 0.142, 0.0887, 0.5], ["O", "8i", 0.1272, 0.7863, 0.251]], "relaxed_in": "r²SCAN", "starting_structure": "a calculated one from the Alexandria database"}, "ground_state": {"method": "r²SCAN", "program": "dft", "energy_above_hull_meV_per_atom": 13, "magnetic_order": "none"}, "notes_on_the_results": {"notes": ["The remaining notes are on the crystal's structure and ground state.", "The crystal lies 13 meV per atom above another structure of this formula, one from the Materials Project in space group Pbam too but with its atoms arranged differently.", "Without spin–orbit coupling, a wide gap in r²SCAN of an oxide of Bi is typically within about 10% of the measured edge of absorption."]}, "run_times": {"this_property": ["r²SCAN relaxation in a fixed cell for the elastic constants, 7 runs (30 atoms, 48 k-points): from 6 s (2 steps) to 43 s (5 steps) on 16 vCPUs, summing to 2.6 min."]}}